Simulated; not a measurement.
{"formula": "WSeS", "space_group": "P-3m1", "property": "point defect", "of": {"defect": "S on Se's site"}, "method": {"name": "HSE06 supercell at one k-point, with the atoms held where r²SCAN+rVV10 left them after a search in PBEsol, and corrected for its size", "program": "VASP 6.6.1, with our DFT code for the band gap and the permittivities, and pydefect 0.10.1 for the correction", "known_error": "This sort of defect wasn't checked systematically, but donors' levels deeper than 0.1 eV were 0.3 eV from measured ones on average, and anion vacancies' 0.5 eV."}, "notes": ["Charges from +2 to −2 were calculated, in a supercell of 54 atoms whose images lie 9.7 Å apart. There, at one mean-value k-point, away from Γ, VASP relaxed twelve defect structures with PBEsol, and then, with r²SCAN+rVV10, the best at each charge that the defect held. A relaxation stops, often at its first step in the second functional, once it is predicted to gain under 4 meV more in the first or 8 meV in the second, and that gain is counted. One that runs out of steps may have up to 50 meV left. The size correction (after Kumagai and Oba) uses a static permittivity of 5.9 to 14.1 by axis.", "An electron that might trap itself beside it wasn't sought. Only the nearest neighbours are listed, so longer bonds may be left out."], "caution": "The crystal's structure or ground state is in some doubt; see the notes after the results.", "structure": {"cell": {"a": 3.234, "c": 12.83}, "sites": [["W", "2d", "1/3", "2/3", 0.2402], ["Se", "2d", "1/3", "2/3", 0.6274], ["S", "2d", "1/3", "2/3", 0.879]], "relaxed_in": "r²SCAN+rVV10", "starting_structure": "a calculated one from the Materials Project"}, "values": {"host_band_gap_eV": 1.39, "stable_charges": [0], "transition_levels": []}, "ground_state": {"method": "r²SCAN+rVV10", "program": "our DFT code", "energy_above_hull_meV_per_atom": 11, "magnetic_order": "none"}, "notes_on_the_results": {"notes": ["VASP then ran HSE06 on one of the defect's structures and on the perfect cell, with the atoms held. Those are the states that were stable in r²SCAN or might become so, and the hybrid hasn't tested any other charge. The valence-band top is the perfect cell's highest level, moved by r²SCAN's step from its k-point to the true top, and the gap of 1.4 eV is HSE06's by our DFT code. These values leave out spin–orbit coupling, which narrows the ground state's gap by 0.05 eV.", "The defect is neutral at every Fermi level, with no level found in the gap. No positive state was found to be stable in the gap. No negative state was found to be stable in the gap.", "Counting from the valence-band top, the study from r²SCAN+rVV10's energies, in the same gap, has no level in the gap.", "At a charge of 0, it has 3 W at 2.40 Å, where Se had 3 W at 2.52 Å.", "The remaining notes are on the crystal's structure and ground state.", "Only estimates put some other structures of this formula higher, so one may still be lower. They rest on stored DFT results in VASP's r²SCAN+rVV10, shifted by a fit to the scale of our DFT code's r²SCAN+rVV10. Only the shift depends on structures that a learned potential relaxed.", "At its size, the gap in r²SCAN+rVV10 is typically 20 to 40% too narrow, by our tests, and can be under half the real one."]}, "run_times": {"this_property": ["Our DFT code, r²SCAN single point, 2 runs (6 atoms): 6 s (98 k-points) and 8 s (432 k-points) on 4 vCPUs (AMD EPYC).", "Our DFT code, r²SCAN single point with band energies, 4 runs (6 atoms): from 5 s (225 k-points, bands at 4 k-points) to 11 s (98 k-points, bands at 96 k-points) on 4 vCPUs (AMD EPYC), summing to 30 s.", "Our DFT code, HSE06 single point with band energies (6 atoms, 225 k-points, bands at 4 k-points): 71 s on 16 vCPUs (Intel Xeon).", "Our DFT code, r²SCAN DFPT Γ-point phonons, permittivity and Born charges with their ground state (6 atoms, 225 k-points, further k-points of its own for the field's response): 32 s on 4 vCPUs (AMD EPYC 9R45).", "pydefect, finite-size charge corrections, 11 runs: 2 s each on 4 vCPUs, summing to 22 s.", "Its runs, timed or not, include those on the perfect crystal, and the semilocal search for the defect's structures."]}}